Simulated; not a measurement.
{"formula": "Y4NiSn8", "space_group": "Pmm2", "property": "optical response and colour of a metal", "method": {"name": "r²SCAN", "program": "dft", "known_error": "In our tests on 21 metals, its reflectance near 633 nm missed the measured one by 4 percentage points in the median, but by 19 to 28 in copper, TiN and AuAl₂, and in an earlier test by 38 in VN."}, "notes": ["The spectrum is that of independent particles, without local fields or spin–orbit coupling. The free electrons' damping isn't calculated, but taken as 0.1 eV. The transitions between bands are smeared by 0.1 eV, and their lifetimes, which would smooth peaks and dips, are left out.", "A reflectance is a flat surface's at normal incidence, and the colour is that of its mirror reflection in daylight. They and ε are means over polarisations. The film is free-standing and has that mean ε, and the sunlight is AM1.5G. The sphere is far smaller than the wavelength, and a value for a range is a mean over photon energy.", "The lowest plasmon is taken as the first energy at which ε₁ rises through zero with an ε₂ under 2, or under 5 if that zero is sharp. The strongest peak of energy loss can lie far higher. Over 8 eV ε₁ often grazes zero, so the plasmon can be many eV wide, and another zero could have counted. Its energy hasn't been tested against measurement."], "values": {"unscreened_plasma_energy_of_free_electrons_eV": 3.78, "least_unscreened_plasma_energy_over_polarisations_eV": 2.07, "polarisation_of_plasmon_and_onset": "along b", "lowest_plasmon_eV": 13.98, "interband_onset_eV": null, "reflectance_percent": {"450 nm": 51, "550 nm": 53, "633 nm": 55, "650 nm": 55}, "permittivity_at_633_nm": {"ε1": -1.1, "ε2": 20}, "interband_ε2": {"0.5 eV": 77, "0.75 eV": 48, "1 eV": 30, "1.25 eV": 26, "1.5 eV": 24, "2 eV": 20, "3 eV": 16, "5 eV": 8.3}, "plasmonic_quality_−ε1/ε2_at_633_nm": 0.06, "colour_CIELAB": {"L*": 78, "a*": 1, "b*": 2, "C*": 2}, "sunlight_absorbed_by_an_opaque_piece_percent": 41, "daylight_through_a_10_nm_film_percent": 24, "width_of_hyperbolic_range_eV": 0.0, "absorption_of_a_small_sphere_in_water_um2_per_um3": {"400 to 700 nm": 15, "700 to 1350 nm": 5.6}, "mean_interband_ε2_from_800_to_2500_nm": 37}, "structure": {"cell": {"a": 4.385, "b": 4.36, "c": 17.009}, "sites": [["Y", "1a", 0, 0, 0], ["Y", "1b", 0, 0.5, 0.2017], ["Y", "1c", 0.5, 0, 0.494], ["Y", "1d", 0.5, 0.5, 0.7048], ["Ni", "1a", 0, 0, 0.7876], ["Sn", "1a", 0, 0, 0.3492], ["Sn", "1a", 0, 0, 0.6435], ["Sn", "1b", 0, 0.5, 0.53], ["Sn", "1b", 0, 0.5, 0.8616], ["Sn", "1c", 0.5, 0, 0.1634], ["Sn", "1c", 0.5, 0, 0.8609], ["Sn", "1d", 0.5, 0.5, 0.0461], ["Sn", "1d", 0.5, 0.5, 0.3458]], "relaxed_in": "r²SCAN", "starting_structure": "a calculated one from the Materials Project"}, "ground_state": {"method": "r²SCAN", "program": "dft", "energy_above_hull_meV_per_atom": 10, "magnetic_order": "none"}, "notes_on_the_results": {"notes": ["The free electrons' plasma energy is 3.78 eV (4.1 along a, 4.7 along b and 2.1 along c). The plasmon is given for light polarised along b, where the crystal conducts best. With the transitions between bands, the lowest plasmon lies at 13.98 eV, where that polarisation's ε₁ rises through zero and ε₂, with the free electrons' part, is 0.24.", "For light polarised along b, the ε₂ of the transitions between bands is already over 1 at 0.3 eV, the lowest energy that is looked at, so no onset is given. A clear window, in which it stays under 1 just above the plasmon, is looked for only where the plasmon lies under 5 eV.", "At 633 nm, by axis, ε is −2.8 + 19i along a, −2.1 + 22i along b and 1.6 + 21i along c. Depending on the polarisation, it reflects 56% along a, 57% along b and 53% along c, a contrast of 4 points.", "The absorption of a small sphere of it in water has no strong, clear peak between 0.5 and 5 eV, but rises to 64 μm² per μm³ by 5 eV. The sphere's plasmon needs ε₁ near −3.5 and a small ε₂.", "From 2.64 eV to 3.30 eV, ε₁ is negative for one polarisation and positive for another, and that is the widest of several such stretches. But to count as hyperbolic it has to be larger in size than ε₂ in both, and no such range is 0.05 eV wide. Within that stretch it comes nearest at 2.96 eV, where ε is 0.93 + 14i along a, −0.64 + 17i along b and −3.3 + 16i along c."]}, "run_times": {"this_property": ["r²SCAN single point with independent-particle optics (13 atoms, 196 k-points, 98-point k-mesh for the optics, 204 bands, k·p interpolation between the k-points): 3.9 min on 4 vCPUs (AMD EPYC)."]}}